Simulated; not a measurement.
{"formula": "C21H17AsO", "space_group": "P2_1", "property": "electric field gradients and quadrupole couplings", "method": {"name": "r²SCAN+rVV10", "program": "dft", "known_error": "In our tests on 74 crystals, 83 quadrupole couplings of various elements lay typically 10% from the measured ones, and within 25% four times in five, though small ones can be far off."}, "notes": ["The gradients are for atoms at rest. Vzz is the tensor's principal value of largest size. A coupling is the size of eQVzz/h, for the isotope's tabulated quadrupole moment Q (Stone, IAEA, INDC(NDS)-0833, 2021). A site's number counts its element's sites in the structure's order.", "Our tests had no ²H. Where water or a CH₃, NH₃ or NH₄ group turns, a measured coupling is an average, and can be far smaller.", "The remaining notes are on the crystal's structure and ground state.", "In a crystal of molecules, the gap in r²SCAN+rVV10 was typically 35 to 45% narrower than by G₀W₀ in our tests."], "caution": "Some of these results are doubtful; see the notes after them.", "values": {"sites": {"C1": {"Vzz_1e21_V_per_m2": 2.9, "asymmetry": 0.07}, "C2": {"Vzz_1e21_V_per_m2": 2.93, "asymmetry": 0.11}, "C3": {"Vzz_1e21_V_per_m2": 2.33, "asymmetry": 0.83}, "C4": {"Vzz_1e21_V_per_m2": 3.1, "asymmetry": 0.09}, "C5": {"Vzz_1e21_V_per_m2": 2.95, "asymmetry": 0.14}, "C6": {"Vzz_1e21_V_per_m2": 3.06, "asymmetry": 0.03}, "C7": {"Vzz_1e21_V_per_m2": 2.75, "asymmetry": 0.13}, "C8": {"Vzz_1e21_V_per_m2": 3.05, "asymmetry": 0.12}, "C9": {"Vzz_1e21_V_per_m2": 2.28, "asymmetry": 0.66}, "C10": {"Vzz_1e21_V_per_m2": 3.16, "asymmetry": 0.08}, "C11": {"Vzz_1e21_V_per_m2": 2.9, "asymmetry": 0.22}, "C12": {"Vzz_1e21_V_per_m2": 2.72, "asymmetry": 0.18}, "C13": {"Vzz_1e21_V_per_m2": 2.18, "asymmetry": 0.84}, "C14": {"Vzz_1e21_V_per_m2": 2.42, "asymmetry": 0.32}, "C15": {"Vzz_1e21_V_per_m2": 2.77, "asymmetry": 0.19}, "C16": {"Vzz_1e21_V_per_m2": 2.16, "asymmetry": 0.36}, "C17": {"Vzz_1e21_V_per_m2": 1.99, "asymmetry": 0.38}, "C18": {"Vzz_1e21_V_per_m2": 2.96, "asymmetry": 0.02}, "C19": {"Vzz_1e21_V_per_m2": -3.52, "asymmetry": 0.09}, "C20": {"Vzz_1e21_V_per_m2": 2.09, "asymmetry": 0.23}, "C21": {"Vzz_1e21_V_per_m2": 4.55, "asymmetry": 0.14}, "H1": {"Vzz_1e21_V_per_m2": 2.85, "asymmetry": 0.07, "isotope": "2H", "quadrupole_coupling_size_MHz": 0.197, "highest_NQR_line_MHz": 0.151}, "H2": {"Vzz_1e21_V_per_m2": 2.83, "asymmetry": 0.06, "isotope": "2H", "quadrupole_coupling_size_MHz": 0.196, "highest_NQR_line_MHz": 0.15}, "H3": {"Vzz_1e21_V_per_m2": 2.82, "asymmetry": 0.06, "isotope": "2H", "quadrupole_coupling_size_MHz": 0.195, "highest_NQR_line_MHz": 0.15}, "H4": {"Vzz_1e21_V_per_m2": 2.94, "asymmetry": 0.06, "isotope": "2H", "quadrupole_coupling_size_MHz": 0.203, "highest_NQR_line_MHz": 0.156}, "H5": {"Vzz_1e21_V_per_m2": 2.84, "asymmetry": 0.06, "isotope": "2H", "quadrupole_coupling_size_MHz": 0.196, "highest_NQR_line_MHz": 0.15}, "H6": {"Vzz_1e21_V_per_m2": 2.85, "asymmetry": 0.07, "isotope": "2H", "quadrupole_coupling_size_MHz": 0.197, "highest_NQR_line_MHz": 0.151}, "H7": {"Vzz_1e21_V_per_m2": 2.87, "asymmetry": 0.06, "isotope": "2H", "quadrupole_coupling_size_MHz": 0.198, "highest_NQR_line_MHz": 0.152}, "H8": {"Vzz_1e21_V_per_m2": 2.93, "asymmetry": 0.06, "isotope": "2H", "quadrupole_coupling_size_MHz": 0.202, "highest_NQR_line_MHz": 0.155}, "H9": {"Vzz_1e21_V_per_m2": 2.88, "asymmetry": 0.07, "isotope": "2H", "quadrupole_coupling_size_MHz": 0.199, "highest_NQR_line_MHz": 0.153}, "H10": {"Vzz_1e21_V_per_m2": 2.86, "asymmetry": 0.08, "isotope": "2H", "quadrupole_coupling_size_MHz": 0.198, "highest_NQR_line_MHz": 0.152}, "H11": {"Vzz_1e21_V_per_m2": 2.85, "asymmetry": 0.07, "isotope": "2H", "quadrupole_coupling_size_MHz": 0.197, "highest_NQR_line_MHz": 0.151}, "H12": {"Vzz_1e21_V_per_m2": 2.92, "asymmetry": 0.07, "isotope": "2H", "quadrupole_coupling_size_MHz": 0.201, "highest_NQR_line_MHz": 0.155}, "H13": {"Vzz_1e21_V_per_m2": 2.65, "asymmetry": 0.08, "isotope": "2H", "quadrupole_coupling_size_MHz": 0.183, "highest_NQR_line_MHz": 0.141}, "H14": {"Vzz_1e21_V_per_m2": 2.86, "asymmetry": 0.06, "isotope": "2H", "quadrupole_coupling_size_MHz": 0.198, "highest_NQR_line_MHz": 0.152}, "H15": {"Vzz_1e21_V_per_m2": 2.81, "asymmetry": 0.08, "isotope": "2H", "quadrupole_coupling_size_MHz": 0.194, "highest_NQR_line_MHz": 0.15}, "H16": {"Vzz_1e21_V_per_m2": 2.71, "asymmetry": 0.09, "isotope": "2H", "quadrupole_coupling_size_MHz": 0.187, "highest_NQR_line_MHz": 0.144}, "H17": {"Vzz_1e21_V_per_m2": 2.89, "asymmetry": 0.08, "isotope": "2H", "quadrupole_coupling_size_MHz": 0.2, "highest_NQR_line_MHz": 0.154}, "As": {"Vzz_1e21_V_per_m2": -24.9, "asymmetry": 0.08, "Vzz_axis": "at 54° to its shortest bond (to C)", "isotope": "75As", "quadrupole_coupling_size_MHz": 187, "highest_NQR_line_MHz": 93.7}, "O": {"Vzz_1e21_V_per_m2": 17.2, "asymmetry": 0.68, "isotope": "17O", "quadrupole_coupling_size_MHz": 10.7, "highest_NQR_line_MHz": 2.97}}}, "structure": {"cell": {"a": 11.534, "b": 6.022, "c": 12.568, "beta": 115.12}, "sites": [["C", "2a", 0.0017, -0.0068, 0.2779], ["C", "2a", 0.0125, 0.3573, 0.3616], ["C", "2a", 0.0596, 0.201, 0.3082], ["C", "2a", 0.0925, 0.8067, 0.6155], ["C", "2a", 0.1035, 0.4428, 0.6999], ["C", "2a", 0.1267, 0.1794, 0.0312], ["C", "2a", 0.1302, 0.0422, 0.943], ["C", "2a", 0.1504, 0.5996, 0.6466], ["C", "2a", 0.1908, 0.1137, 0.1476], ["C", "2a", 0.1992, 0.8441, 0.9712], ["C", "2a", 0.2611, 0.9133, 0.1772], ["C", "2a", 0.265, 0.779, 0.0878], ["C", "2a", 0.3118, 0.0175, 0.3757], ["C", "2a", 0.3244, 0.8658, 0.3017], ["C", "2a", 0.3453, 0.1779, 0.5692], ["C", "2a", 0.3579, 1, 0.5023], ["C", "2a", 0.3824, 0.1589, 0.6887], ["C", "2a", 0.4134, 0.8041, 0.5628], ["C", "2a", 0.434, 0.9598, 0.7463], ["C", "2a", 0.4521, 0.7832, 0.683], ["C", "2a", 0.4934, 0.2472, 0.0782], ["H", "2a", 0.0401, 0.8712, 0.2378], ["H", "2a", 0.0582, 0.5188, 0.3863], ["H", "2a", 0.0737, 0.3345, 0.0082], ["H", "2a", 0.0787, 0.0887, 0.8516], ["H", "2a", 0.1283, 0.9278, 0.5728], ["H", "2a", 0.1485, 0.2807, 0.723], ["H", "2a", 0.2008, 0.7403, 0.9014], ["H", "2a", 0.2315, 0.5608, 0.6281], ["H", "2a", 0.3192, 0.6253, 0.1099], ["H", "2a", 0.3052, 0.3337, 0.5259], ["H", "2a", 0.3778, 0.7123, 0.3314], ["H", "2a", 0.3712, 0.2957, 0.7397], ["H", "2a", 0.4015, 0.1981, 0.0771], ["H", "2a", 0.4264, 0.6635, 0.5151], ["H", "2a", 0.4828, 0.2722, 0.989], ["H", "2a", 0.4354, 0.6168, 0.8803], ["H", "2a", 0.5051, 0.129, 0.2742], ["As", "2a", 0.2147, 0.2766, 0.2885], ["O", "2a", 0.4629, 0.9531, 0.8624]], "relaxed_in": "r²SCAN+rVV10", "starting_structure": "a measured one from the Crystallography Open Database"}, "ground_state": {"method": "r²SCAN+rVV10", "program": "dft", "energy_above_hull_meV_per_atom": 202, "magnetic_order": "none"}, "notes_on_the_results": {"notes": ["Among the atoms of As, Vzz lies along 2 different directions.", "By Löwdin's projections, As's p orbital along the axis of Vzz holds 1.31 electrons, and the two across it 0.81 each on average. These counts move charge from anions to cations, so they compare only between sites with like neighbours, and to about 0.03 electron. In our tests such counts followed large changes of a gradient, but not always those of about 10%.", "Where the asymmetry is near 1, Vzz's sign and axis say little.", "The remaining notes are on the crystal's structure and ground state.", "Its volume ends 8% smaller than in the measured structure from which it began. The calculation leaves out thermal and zero-point expansion."]}, "run_times": {"this_property": ["r²SCAN+rVV10 single point with electric field gradients (80 atoms, 54 k-points): 47 s on 16 vCPUs (Intel Xeon).", "r²SCAN+rVV10 single point (80 atoms, 54 k-points): 34 s on 16 vCPUs (AMD EPYC).", "Together these used 22 vCPU-minutes."]}}